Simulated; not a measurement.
{"film": "amorphous In–Zn oxide (In:Zn = 2:1)", "defect": "one H in an oxygen vacancy", "method": "Plane-wave PAW DFT in VASP 6.6.1, with the potentials In_d, Ga_d_GW, Zn, O and H, at 450 eV, in a periodic amorphous cell of about 72 metal atoms, made self-consistent at the one k-point (¼, ¼, ¼). Each run begins with a rough one in PBEsol, which in a charged cell gives a BRMIX warning, as it starts from neutral atoms. Every run is a single point at a structure that r²SCAN relaxed in our DFT code, in a cell that a learned potential had quenched. A defect's structure is a minimum from a search about one site. It needn't be the lowest there, nor its charge the stable one. The cell has one defect for about 100 O, and a uniform background cancels any charge. Its O are matched to the perfect film's by the least movement, which also names any vacant site, and a distance from the defect is from the nearest of that site and its H. r²SCAN and LAK are meta-GGAs, and HSE06 is a screened hybrid. A shift is a core electron's binding energy, as XPS sees it, less its element's mean in the perfect cell. An initial-state shift has no hole, and is that of the depth of r²SCAN's 1s level, for the metals too. A shift with the hole comes from the cost in total energy of taking an electron from one atom's O 1s, In 3d, Ga 2p or Zn 2p shell and out of the cell, while the valence electrons relax, without spin, and the atoms and the other core electrons are held. That cost less the 1s level's depth is set against its mean over eight O, or two atoms of that metal, drawn at random from the perfect cell, and the difference is added to the initial-state shift. A defect's cell is aligned with the perfect one on the levels of the half of the atoms that lie furthest from the defect. The atoms described are any hydroxyl's O, the nearest metal to any H on metal and, where electrons are trapped, the nearby metal or pair of metals whose spheres gain most s electrons in r²SCAN. Beside an H, those must also match the metals that hold the electrons in our DFT code. If that leaves no O or no metal, the most changed one is added, which is that within 4 Å whose 1s level the defect moves most, up or down. In, Ga and Zn count as bonded to O within 2.65, 2.35 and 2.5 Å, and to H within 2.45, 2.2 and 2.25, and H to O within 1.3.", "film's_making": "The film is modelled by 8 cubic, periodic and stoichiometric cells of 168 atoms, with no surface and no hydrogen of their own. A learned potential cooled each from a melt, at 30 K/ps from 1,900 to 700 K, at no pressure. Most compositions were cooled more slowly, but those like this one then tend to crystallise. r²SCAN relaxed the cells to zero pressure, though a cube keeps a shear stress of about 1 GPa, and aged them: it put a vacancy (neutral, and +2) or a proton at each O, or a hydride beside each metal atom, relaxed, undid that and relaxed again, and kept any form that was over 0.04 eV lower with no O–O or metal–metal bond. A wider search can still find lower ones. A sputtered or ALD film isn't made so, and its structure may differ.", "known_errors": "An initial-state shift can have the wrong sign beside a defect: in our first 450 or so defects, r²SCAN's hole added 0.4 to 1.0 eV at a hydroxyl, and took 0.3 to 1.0 eV from a metal with trapped electrons, 0.2 ± 0.1 from a hydride's metal and 0.1 ± 0.2 from an O beside a vacancy. Beside a charged defect that was alone, with no free carriers, the shifts would be roughly 0.2 eV higher for each positive charge and lower for each negative one, which can be 100% of them, and that isn't added. The few drawn atoms leave the zero of the shifts with a hole unsure by about 0.04 eV, or 8% of a shift of 0.5 eV. In five defects' cells, a cutoff of 600 eV or four k-points moved r²SCAN's shifts by at most 0.01 eV, or 2% of their mean size. Between gases, such shifts were within about 5% of those of PySCF with all electrons, though each metal had only two or three gases. No larger cell was tried, and no second code has repeated a film.", "lab_check": "Against hydroxyls' measured O 1s shifts in eight crystalline hydroxides and oxyhydroxides, r²SCAN's were 14% (0.16 eV) off on average, mostly too small, which passes our bar of 25%. LAK's and HSE06's were 12% off. In amorphous InGaZnO₄, ZnGa₂O₄ and ZnAl₂O₄, seven separations of O 1s from a metal's line, less the same in that metal's own oxide, were 92% (0.23 eV) off in r²SCAN, which misses that bar, though the sources themselves scatter by 0.1 to 0.3 eV. The shifts of metal–metal bonds in GaSe and InSe had the right sign and were 33% too small, but are too few for a test. No shift at a vacancy or a hydride was checked.", "series": "XPS shifts: single H atoms in oxygen vacancies in amorphous In–Zn oxide (In:Zn = 2:1)", "cell": {"name": "cell 7, site 78", "atoms_with_no_defect": "In48 Zn24 O96", "side_Å": 13.01, "film's_density_g/cm³": 6.48}, "charge": "+1", "hydrogen_is": "H on metal", "metals_about_the_vacant_site_in_the_perfect_film": "In3Zn", "atoms_within_4_Å_of_the_defect_or_described_below,_by_their_numbers_in_this_cell,_xyz_in_Å": "the vacant site: 0.44 -0.83 0.51; H 167: 0.00 0.00 0.00; In 7: -1.18 -1.29 -0.78; In 32: 1.53 1.10 -0.76; Zn 60: 0.83 -1.52 2.73; O 117: 0.60 -1.99 -1.63; In 29: -0.50 1.72 1.74; O 105: 1.44 1.83 1.22; O 135: -0.46 -0.07 2.87; In 5: 2.52 -2.33 -0.43; O 128: 2.30 -2.47 1.70; O 150: 2.99 -0.35 -0.52; O 153: -2.11 0.33 -1.87; O 147: -0.71 2.57 -1.12; O 98: -2.45 -1.71 0.79; O 77: -2.46 1.55 1.15; O 142: 1.20 0.90 -2.81; Zn 53: -2.55 1.84 -0.74; O 94: -0.52 -2.96 3.03; In 47: -0.89 1.64 -3.09; O 109: -1.14 -4.04 -0.42; Zn 65: -0.94 -4.16 1.51; In 31: -3.13 -0.23 2.11; In 41: 1.03 -1.12 -3.61; O 103: 2.41 -0.90 3.91", "about_this_form": ["The film doesn't go back once this defect is undone, so its changes include a lasting rearrangement."], "atoms": [{"line": "O 1s of atom 142", "is": "the most changed O within 4 Å", "neighbours_(and_how_many_O_each_metal_has)": "Zn at 1.98 Å (4 O), In at 2.09 Å (4 O), In at 2.18 Å (6 O), In at 2.23 Å (6 O)", "from_the_defect_Å": 3.18, "in_the_perfect_film": "In at 2.02 Å (5 O), In at 2.10 Å (6 O), In at 2.13 Å (6 O)", "moved_from_there_Å": 0.44, "initial-state_shift_in_r²SCAN_eV": 0.47, "of_which_the_change_from_the_perfect_film_eV": 0.99, "shift_with_the_hole_eV": {"r²SCAN": 0.54, "LAK": 0.53, "HSE06": 0.53}}, {"line": "In 3d of atom 7", "is": "the nearest metal to an H on metal", "neighbours": "O at 2.06, 2.10, 2.16 and 2.20 Å; H at 1.92 Å; nearest metal Zn at 2.93 Å", "from_the_defect_Å": 1.92, "in_the_perfect_film": "O at 2.12, 2.15, 2.17, 2.18, 2.24 and 2.34 Å; nearest metal In at 2.96 Å", "moved_from_there_Å": 0.3, "initial-state_shift_in_r²SCAN_eV": 0.31, "of_which_the_change_from_the_perfect_film_eV": 0.59, "shift_with_the_hole_eV": {"r²SCAN": 0.14, "LAK": 0.13, "HSE06": 0.15}}], "other_atoms_within_4_Å": {"columns": "the atom (and its neighbours), its distance from the defect in Å, its initial-state shift in r²SCAN, and the change in that from the perfect film, in eV", "rows": ["In 32 (4 O and 1 H, was 5 O) 2.03 0.12 0.42", "Zn 60 (4 O, was 5 O) 2.36 0.45 0.51", "O 117 (In4) 2.44 0.52 0.28", "In 29 (4 O) 2.49 0.30 -0.05", "O 105 (In2Zn) 2.63 0.06 -0.11", "O 135 (InZn2, was In2Zn2) 2.64 0.20 0.13", "In 5 (5 O) 2.73 0.17 0.18", "O 128 (In3Zn) 2.75 0.74 0.35", "O 150 (In3) 2.79 -0.11 -0.01", "O 153 (In2Zn2) 2.84 0.16 0.16", "O 147 (InZn2) 2.89 0.18 0.33", "O 98 (In3) 3.03 -0.10 0.63", "O 77 (In2Zn2) 3.13 0.24 0.03", "Zn 53 (4 O) 3.23 0.28 0.20", "O 94 (InZn3) 3.43 0.17 0.16", "In 47 (6 O) 3.61 -0.07 0.28", "O 109 (In2Zn2) 3.69 -0.48 0.21", "Zn 65 (4 O) 3.74 -0.07 0.15", "In 31 (5 O, was 6 O) 3.78 -0.27 0.15", "In 41 (6 O) 3.92 0.07 0.25", "O 103 (In2Zn2) 3.93 0.65 0.28"]}, "initial-state_shifts_in_r²SCAN_of_the_cell's_95_O": {"mean_change_from_the_perfect_film_of_the_13_within_4_Å_eV": 0.26, "greatest_eV": {"here": 1.08, "at_the_same_sites_in_the_perfect_film": 0.89}, "number_over_+0.8_eV": {"here": 1, "at_the_same_sites_in_the_perfect_film": 1}}, "rough_addition_to_the_shifts_beside_the_defect_if_it_were_alone,_with_no_background_or_free_carriers,_as_a_point_charge_in_the_film's_calculated_static_permittivity_eV": 0.18, "mean_seconds_for_one_hole_on_16_vCPUs,_with_the_last_two_starting_from_r²SCAN's_orbitals": {"the start in PBEsol": 258, "r²SCAN": 496, "LAK": 534, "HSE06": 2580}, "run_times": ["r²SCAN ground state, with core levels and field gradients, in VASP, 2 runs (168 atoms): 639 to 769 s each on 16 vCPUs (AMD EPYC, Intel Xeon).", "single points with a core hole in r²SCAN, then LAK, then HSE06, in VASP, 2 runs (168 atoms): 3,801 to 3,942 s each on 16 vCPUs (AMD EPYC).", "LAK ground state, with core levels and field gradients, in VASP (168 atoms): 694 s on 16 vCPUs (AMD EPYC).", "HSE06 ground state, with core levels and field gradients, in VASP (168 atoms): 2,537 s on 16 vCPUs (Intel Xeon)."]}